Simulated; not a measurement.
{"formula": "BiSc(BO3)2", "space_group": "R-3", "property": "point defect", "of": {"defect": "F on O's site"}, "method": {"name": "HSE06 supercell at one k-point, with the atoms held where r²SCAN left them after a search in PBEsol, and corrected for its size", "program": "VASP 6.6.1, with our DFT code for the band gap and the permittivities, and pydefect 0.10.1 for the correction"}, "notes": ["Charges from +1 to −1 were calculated, in a supercell of 80 atoms whose images lie 9.9 Å apart. There, at one mean-value k-point, away from Γ, VASP relaxed ten defect structures with PBEsol, and then, with r²SCAN, the best at each charge that the defect held. A relaxation stops, often at its first step in the second functional, once it is predicted to gain under 4 meV more in the first or 8 meV in the second, and that gain is counted. One that runs out of steps may have up to 50 meV left. The size correction (after Kumagai and Oba) uses a static permittivity of 19 to 22 by axis.", "Only the nearest neighbours are listed, so longer bonds may be left out.", "In such a compound of Bi, HSE06's gap may be too wide as well as too narrow, and the levels' depths err with it.", "The remaining notes are on the crystal's structure and ground state.", "With spin–orbit coupling a gap in r²SCAN is usually too narrow, so it needn't be nearer the real one than the gap without."], "caution": "Some of these results are doubtful; see the notes after them.", "values": {"host_band_gap_eV": 5.13, "stable_charges": null, "transition_levels": [{"charges": "+1/-1", "above_valence_band_eV": null, "below_conduction_band_eV": null}]}, "structure": {"cell": {"a": 4.949, "c": 16.133}, "sites": [["Bi", "3a", 0, 0, 0], ["Sc", "3b", 0, 0, 0.5], ["B", "6c", 0, 0, 0.2438], ["O", "18f", 0.0341, 0.2937, 0.2448]], "relaxed_in": "r²SCAN", "starting_structure": "a calculated one, made by putting other elements into a structure from the Materials Project or the Crystallography Open Database and relaxing it with the learned potential PET-OMat"}, "ground_state": {"method": "r²SCAN", "program": "our DFT code", "energy_above_hull_meV_per_atom": 0, "magnetic_order": "none"}, "notes_on_the_results": {"notes": ["VASP then ran HSE06 on three of the defect's structures and on the perfect cell, with the atoms held. Those are the states that were stable in r²SCAN or might become so, and the hybrid hasn't tested any other charge. The valence-band top is the perfect cell's highest level, moved by r²SCAN's step from its k-point to the true top, and the gap of 5.1 eV is HSE06's by our DFT code. These values leave out spin–orbit coupling, which narrows the ground state's gap by 0.79 eV.", "The study in r²SCAN has these doubts. At a charge of −1, but for the move of the conduction-band bottom to HSE06's, electrons are bound hardly more deeply than in the perfect crystal, if at all, and may lie on the host. So that charge isn't counted. Whether a charge more negative than +1 is stable isn't known, since that turns on an energy that this method can't give. The hybrid ran only on its structures, so a level beside a charge of −1 isn't settled here either.", "As the Fermi level rises through the gap, the defect's charge seems to go from +1 to −1. (+1/−1) isn't settled, and came out 3.98 eV above the valence-band top and 1.14 eV below the conduction-band bottom. It takes more than one electron at once (negative U), and there the charge 0 lies 0.13 eV higher.", "Counting from the valence-band top, the study from r²SCAN's energies, in the same gap, has (+1/−1) at 3.93 eV. Not all of that study's levels are settled.", "At a charge of +1, it has 1 B at 1.44 Å and 1 Sc at 2.22 Å, where O had 1 B at 1.38 Å and 1 Sc at 2.11 Å. At a charge of −1, it has 1 Sc at 2.03 Å and 1 Bi at 2.35 Å, where O had 1 B at 1.38 Å, 1 Sc at 2.11 Å and 1 Bi at 2.40 Å (of which 1 B is now 2.75 Å away), and lies 0.8 Å off the site, and one B atom has moved 0.9 Å away from the defect's site.", "The remaining notes are on the crystal's structure and ground state.", "Without spin–orbit coupling, a wide gap in r²SCAN of an oxide of Bi is typically within about 10% of the measured edge of absorption."], "on_the_method": {"known_error": "Twenty donors' levels were 0.13 eV from measured ones on average, but the eight deeper than 0.1 eV were 0.3 off and the worst 1.2."}}, "run_times": {"this_property": ["Our DFT code, r²SCAN single point (10 atoms, 98 k-points): 6 s on 4 vCPUs (AMD EPYC).", "Our DFT code, HSE06 single point with band energies (10 atoms, 4×4×4 k-mesh, bands at 2 k-points): 20 s on 16 vCPUs (AMD EPYC).", "Our DFT code, r²SCAN single point with band energies (10 atoms, 196 k-points, bands at 4 k-points): 7 s on 4 vCPUs (AMD EPYC).", "Our DFT code, r²SCAN DFPT Γ-point phonons, permittivity and Born charges with their ground state (10 atoms, 98 k-points, further k-points of its own for the field's response): 19 s on 16 vCPUs (AMD EPYC).", "pydefect, finite-size charge corrections, 11 runs: 2 to 3 s each on 4 vCPUs, summing to 27 s.", "Its runs, timed or not, include those on the perfect crystal, and the semilocal search for the defect's structures."]}}